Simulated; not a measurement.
{"formula": "AgHI", "space_group": "C2/m", "property": "band gap", "method": {"name": "HSE06, without phonons or spin–orbit coupling, but for the values that name the coupling", "program": "dft", "known_error": "In our tests on 80 compounds of Cu or Ag, HSE06 missed the measured gap by 0.35 eV on average, and was usually too narrow."}, "notes": ["The change that spin–orbit coupling makes to the gap is from HSE06 made self-consistent with it.", "Coordinates of k are in the reciprocal axes of the conventional cell."], "structure": {"cell": {"a": 7.681, "b": 4.455, "c": 9.502, "beta": 105.62}, "sites": [["Ag", "4i", 0.1385, 0, 0.4168], ["H", "4i", 0.0221, 0, 0.9696], ["I", "4i", 0.2446, 0, 0.7294]], "relaxed_in": "r²SCAN+rVV10", "starting_structure": "a calculated one from the Alexandria database"}, "values": {"band_gap_eV": 3.25, "gap_type": "direct", "valence_top_at": "zone-boundary point k = (0, 0, 0.5)", "conduction_bottom_at": "zone-boundary point k = (0, 0, 0.5)", "least_direct_gap_eV": 3.25, "band_gap_with_spin_orbit_eV": 2.93, "least_direct_gap_with_spin_orbit_eV": 2.93}, "ground_state": {"method": "r²SCAN+rVV10", "program": "dft", "energy_above_hull_meV_per_atom": 17, "band_gap_eV": 2.56, "band_gap_with_spin_orbit_eV": 2.29, "magnetic_order": "none"}, "notes_on_the_results": {"notes": ["The valence bands are as high at Γ, to within 0.01 eV."]}, "run_times": {"this_property": ["HSE06 single point with band energies (6 atoms, 64 k-points, bands at 3 k-points): 11 s on 16 vCPUs (Intel Xeon).", "HSE06 single point (6 atoms, 30 k-points): 10 s on 16 vCPUs (Intel Xeon).", "HSE06+SOC single point (6 atoms, 30 k-points): 46 s on 16 vCPUs (Intel Xeon).", "Together these used 18 vCPU-minutes."]}}